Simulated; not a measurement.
{"formula": "CaLaCuS3", "space_group": "Pnma", "property": "relaxed structure and formation energy", "method": {"name": "r²SCAN", "program": "dft", "known_error": "On compounds other than oxides and halides in our tests, it missed measured formation enthalpies by 0.06 eV per atom and volumes by 1.6% on average. Its competing phases and elements may have used any of our builds. Put on one zero, their energies agreed within 0.13 meV per atom in nine of ten, but about one magnetic run in fifty ended in another state."}, "notes": ["A learned potential took the relaxation's first steps, and DFT finished it. No distortion of lower symmetry was looked for, except any that an order of spins or orbitals brings, so the crystal may be unstable against one.", "The hull is built from a list of measured and predicted phases of these elements, in the same method. Most of those were relaxed by a learned potential and then loosely by DFT, which in a few left the potential's cell as it was.", "In our tests the cohesive energies of 22 transition metals missed by 0.4 eV per atom on average, and a compound carries its elements' errors in proportion.", "A label such as S1 counts that element's sites, in the structure's order.", "Our list of phases has no other structure of this formula, so none was compared.", "r²SCAN puts Cu's and Ag's filled d levels too high, so such a compound's gap is typically 0.6 to 1.1 eV too narrow, and can close."], "values": {"formation_energy_eV_per_atom": -1.931, "energy_above_hull_meV_per_atom": 26, "cohesive_energy_eV_per_atom": 5.06, "band_gap_eV": 1.82, "gap_is_direct": true, "least_direct_gap_eV": 1.82, "density_g_per_cm3": 4.41, "volume_Å3_per_atom": 21.24, "magnetic_order": "none", "dimensions_of_bonding": 3, "is_polar": false, "nearest_neighbours_Å": {"Cu–S": 2.3, "La–S": 2.87, "Ca–S": 2.88}, "neighbours": {"Ca": "7 S at 2.88 to 3.15 Å", "La": "7 S at 2.87 to 3.05 Å, 3 Cu (1 at 3.35 and 2 at 3.58 Å) and 2 La at 4.00 Å", "Cu": "4 S (1 at 2.30, 1 at 2.32 and 2 at 2.33 Å) and 1 La at 3.35 Å [CuS₄ tetrahedron, angles 105 to 118°]", "S1": "2 Cu at 2.33 Å (118° apart), 1 Ca at 2.91 Å and 3 La (2 at 2.93 and 1 at 3.05 Å)", "S2": "1 Cu at 2.32 Å, 4 Ca (2 at 2.88 and 2 at 2.92 Å) and 1 La at 2.95 Å", "S3": "1 Cu at 2.30 Å, 3 La (2 at 2.87 and 1 at 2.98 Å) and 2 Ca at 3.15 Å"}, "shortest_distances_of_other_pairs_Å": {"Ca–Cu": 3.38, "Ca–Ca": 4.0, "Cu–Cu": 4.0}, "lowest_mixture_of_other_formulas": [{"formula": "LaCuS2", "space_group": "Pnma", "share_of_atoms": 0.667, "formation_energy_eV_per_atom": -1.706, "structure_is_from": "our own calculations"}, {"formula": "CaS", "space_group": "Fm-3m", "share_of_atoms": 0.333, "formation_energy_eV_per_atom": -2.461, "structure_is_from": "the Materials Project"}], "energy_above_that_mixture_meV_per_atom": 26}, "structure": {"cell": {"a": 8.011, "b": 3.996, "c": 15.922}, "sites": [["Ca", "4c", 0.0856, 0.25, 0.2227], ["La", "4c", 0.2484, 0.25, 0.9593], ["Cu", "4c", 0.1228, 0.25, 0.6343], ["S", "4c", 0.0103, 0.25, 0.4013], ["S", "4c", 0.1795, 0.25, 0.7774], ["S", "4c", 0.3812, 0.25, 0.571]], "relaxed_in": "r²SCAN", "before_relaxation": {"source": "a calculated one from the Open Quantum Materials Database", "space_group": "Pnma", "cell": {"a": 8.021, "b": 3.997, "c": 15.849}, "sites": [["Ca", "4c", 0.0847, 0.25, 0.2226], ["La", "4c", 0.249, 0.25, 0.9598], ["Cu", "4c", 0.1231, 0.25, 0.634], ["S", "4c", 0.0115, 0.25, 0.4017], ["S", "4c", 0.1805, 0.25, 0.7783], ["S", "4c", 0.3834, 0.25, 0.5709]]}}, "notes_on_the_results": {"notes": ["Through its 7 S, Ca shares faces with 2 Ca, edges with 2 Ca, 5 La and 4 Cu, and corners with 4 Ca and 3 La. Through its 7 S, La shares edges with 5 Ca, 6 La and 3 Cu, and corners with 3 Ca and 4 Cu. Through its 4 S, Cu shares edges with 4 Ca and 3 La, and corners with 4 La and 2 Cu (Cu–S–Cu 118°).", "The formation energy is relative to fcc Ca, double hcp La, fcc Cu and orthorhombic S₈.", "No moments survive from a start with parallel spins.", "The band gap is direct, at Γ."]}, "run_times": {"relaxation_and_ground_state": ["The learned potential PET-MAD, first guess at the structure, which DFT may not use (24 atoms): 17 s on 4 vCPUs (AMD EPYC).", "r²SCAN single point (24 atoms, 16 k-points, spin-polarised): 29 s on 4 vCPUs (AMD EPYC).", "r²SCAN single point (24 atoms, 80 k-points): 14 s on 16 vCPUs (AMD EPYC).", "r²SCAN relaxation (24 atoms, 16 k-points, 5 steps): 9 s on 16 vCPUs (AMD EPYC).", "r²SCAN single point with band energies (24 atoms, 16 k-points, bands at 44 k-points): 17 s on 16 vCPUs (AMD EPYC).", "r²SCAN single point with band energies, 2 runs (24 atoms, 16 k-points): 25 s (bands at 11 k-points) and 27 s (bands at 10 k-points) on 4 vCPUs (AMD EPYC).", "Together these used 17 vCPU-minutes."]}}